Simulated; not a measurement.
{"formula": "Cr21Fe2C6", "space_group": "Fm-3m", "property": "plasma frequency and Fermi velocity", "method": {"name": "r²SCAN", "program": "The DFT code and BoltzTraP2 26.3.1", "known_error": "In our tests on 28 metals, its plasma frequencies missed the measured ones by 13% in the median and were mostly too high, most of all in the magnets Fe and FeSn, at 1.7 and 2.6 times the measured."}, "notes": ["BoltzTraP2 interpolated the bands from 172 irreducible k-points. The sums over the Fermi surface are at 300 K, without spin–orbit coupling. The plasma frequency is Drude's, unscreened. All electrons are taken to have one mean free path λ, which isn't calculated. Correlations that make electrons heavier are left out.", "These are the figures of the magnetic order that is given, and can change much with that order.", "The remaining notes are on the crystal's structure and ground state.", "r²SCAN puts the magnetic metals Cr, Fe and Co too low in energy beside many of their compounds, so one that has been made can seem unstable, most of all where that element is among its competing phases.", "r²SCAN can give a metal moments that are too large, or that the real one lacks, and can choose the wrong order."], "structure": {"cell": {"a": 10.558}, "sites": [["Cr", "4a", 0, 0, 0], ["Cr", "32f", 0.3818, 0.3818, 0.3818], ["Cr", "48h", 0, 0.1696, 0.1696], ["Fe", "8c", 0.25, 0.25, 0.25], ["C", "24e", 0.2755, 0, 0]], "relaxed_in": "r²SCAN", "starting_structure": "a calculated one from the Materials Project"}, "values": {"plasma_frequency_eV": 1.46, "rms_fermi_velocity_1e5_m_per_s": 1.17, "resistivity_times_mean_free_path_1e-16_ohm_m2": 30.9, "spin_polarisation_of_current_percent": 19}, "ground_state": {"method": "r²SCAN", "program": "dft", "energy_above_hull_meV_per_atom": 119, "magnetic_order": "ferrimagnetic"}, "notes_on_the_results": {"notes": ["The mean plasma frequency is 1.12 eV for the majority spin and 0.93 eV for the minority spin, which add in squares. In these sums the two spins have 0.46 and 0.15 states per eV and atom, with root-mean-square velocities of 1.04 and 1.51 × 10⁵ m/s. With one relaxation time, the current's spin polarisation is 19%, in favour of the majority spin."]}, "run_times": {"this_property": ["r²SCAN single point with band energies, 10 runs (29 atoms, 7×7×7 k-mesh, spin-polarised): from 56 s (bands at 20 k-points) to 6.4 min (bands at 160 k-points) on 16 vCPUs (Intel Xeon), summing to 31 min.", "BoltzTraP2, band interpolation and Boltzmann transport, 4 runs (29 atoms): from 6 s (26 bands, 20 irreducible k-points) to 9 s (27 bands, 73 irreducible k-points) on 4 vCPUs, summing to 27 s.", "Together these used 8.3 vCPU-hours."]}}